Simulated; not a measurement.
{"material": "amorphous SiO₂/largely crystalline HfO₂ with an oxide layer of 75% Ti and 25% Sr", "family": "dipole layers between amorphous silica and largely crystalline hafnia", "design": {"dopant": "Ti", "codopant": "Sr", "share": 25}, "added_cations_1e14_per_cm2": {"Sr": 1.81, "Ti": 5.44}, "method": "Learned potentials made this structure. NEP89 quenched the two films, and PET-MAD relaxed them, and then, with every mass set to 25 u, melted the middle of the stack at 5000 K, held it at 3200 K for 4.5 ps, cooled it to 1400 K in 9 ps and then to 100 K, and relaxed it. r²SCAN at 500 eV (PAW, Γ point, dipole correction) then relaxed it for up to 12 steps, towards 0.12 eV/Å. Atoms tagged 0 stayed where the potentials put them, and those tagged 2 moved as one body. The undoped stacks' and crystalline oxides' values were calculated beforehand in the DFT code, with the same PAW files. A threshold shift is the vacuum step of a blank, which is the same stack with a layer of HfO₂, less this stack's.", "check_against_measurements": "This method missed its check: for six elements, differences between mean shifts were 0.32 V off, where 0.25 was allowed and predicting no change gives 0.44. That supports a large change's direction, and not its size. The other quantities are unchecked. Measured with Sr alone, in other stacks: the most negative of five caps of unknown dose (Kirsch et al., Applied Physics Letters, 2008), whose shifts were 0.25 to 0.6 V in size (Sivasubramani et al., VLSI Symposium 2007). Measured with Ti alone, in other stacks: about +0.25 V for 1 nm of its oxide (Maeng et al., Applied Physics Letters 96, 082905, 2010).", "limits": "There is no silicon channel, gate metal or fixed charge, and the layer was put at the interface by hand. The potentials have no explicit long-range electrostatics. PET-MAD's energies favour large dipoles more than r²SCAN's do, so it probably exaggerates differences between layers. The slab's free faces can set its gap. The melt's height is fixed by an assumed volume for each oxide, which the added thickness mostly repeats.", "note": "This is one small glass. Its step scatters from glass to glass by 0.6 to 1.2 V, depending on the layer, so only the mean of many is a prediction. A state's shares are as the DFT code divides it among the atoms, and another division would give other shares.", "zero_of_the_shifts": "The blank only adds HfO₂ to HfO₂, which should shift nothing, yet its vacuum step lies 0.26 ± 0.05 V from that of the stack with no layer, for an unknown cause. So the zero of these shifts is unsure by about that much, and those from the blank were mostly more negative than the measured ones.", "threshold_shift_of_all_cells_V": {"mean": -0.443, "standard_error": 0.079, "cells": 128, "mean_from_the_stack_with_no_layer": -0.178}, "r2SCAN": {"vacuum_step_hafnia_less_silica_eV": -1.556, "slab_gap_eV": 3.465, "highest_filled_state_shares": {"O": 0.95, "Si": 0.0, "Hf": 0.02, "Ti": 0.03, "Sr": 0.0}, "lowest_empty_state_shares": {"O": 0.19, "Si": 0.01, "Hf": 0.02, "Ti": 0.78, "Sr": 0.0}, "threshold_shift_V": -0.299, "largest_force_left_eV_per_angstrom": 0.081, "dopants": {"Sr": {"effective_coordination_number": 5.48, "oxygen_bond_angstrom": 2.656, "share_of_its_oxygens_on_Si": 0.31, "share_of_its_oxygens_on_Hf": 0.46}, "Ti": {"effective_coordination_number": 4.22, "oxygen_bond_angstrom": 1.881, "share_of_its_oxygens_on_Si": 0.29, "share_of_its_oxygens_on_Hf": 0.48}}, "Si_O_Si_bridges": 45, "oxygens_on_one_Si": 6, "O_O_bonds": 0}, "structure_from_the_learned_potentials": {"cell_angstrom": [10.5, 10.5, 29.0], "elements": "O O O O O O O O O O Si O O Si O Si O Si Si Si O O Si O Si Si O O O O O O O O O Si Si Si Si O O O O Si Si Si Si O O O O O O Si O Si Si Si O Si Si O O O Si O O O O O O O Hf O O Hf O O O Hf Hf O Hf O Hf Hf Hf Hf O Hf O O Hf O O O Hf Hf Hf O O O O O O O O O O O O Hf Hf O Hf Hf O O O Hf O O Hf O O O O O Hf O O O O O O Hf O O Hf O O O O Hf Ti Sr Sr O O O O Ti Ti Ti O Ti O O Ti O O O O O O O", "tags": "0000001010011001100101110011100000010111111100110101001010111010101111111112112222111122112121221122222111122212112212111111212121221221221122221111111111111111111111", "positions_angstrom": [[5.554, 1.892, 6.228], [6.562, 4.452, 5.72], [10.26, 9.547, 7.666], [0.335, 1.472, 8.784], [4.855, 10.169, 7.593], [3.696, 0.195, 5.252], [9.527, 4.652, 11.617], [0.95, 10.071, 5.339], [1.939, 8.772, 16.468], [6.982, 8.707, 7.694], [5.445, 3.518, 6.522], [3.25, 2.662, 14.076], [1.678, 9.284, 12.799], [2.313, 3.588, 6.156], [0.058, 5.784, 7.931], [3.556, 7.049, 9.536], [2.883, 5.628, 12.333], [0.138, 5.9, 6.317], [1.889, 1.726, 8.388], [3.852, 6.973, 12.388], [4.656, 7.613, 8.498], [2.036, 7.148, 8.963], [10.21, 7.117, 14.307], [7.953, 3.731, 9.658], [2.177, 0.62, 5.712], [10.296, 10.442, 8.994], [7.013, 4.301, 12.06], [1.884, 1.103, 11.779], [8.663, 2.172, 11.625], [8.821, 9.131, 5.635], [3.919, 3.954, 6.065], [5.776, 3.847, 8.112], [0.394, 7.495, 5.967], [2.238, 0.575, 7.321], [6.264, 9.827, 5.452], [5.639, 10.213, 11.446], [7.304, 8.705, 6.08], [3.218, 1.695, 11.09], [0.781, 6.161, 9.31], [0.018, 6.845, 12.748], [8.857, 0.152, 9.751], [6.376, 5.77, 10.025], [3.584, 7.785, 11.0], [2.8, 4.75, 10.93], [7.601, 5.665, 6.162], [6.919, 4.729, 8.916], [8.632, 0.582, 11.317], [5.106, 9.303, 12.652], [7.612, 5.646, 7.785], [3.808, 5.472, 9.872], [9.173, 5.46, 5.716], [9.89, 0.03, 12.202], [2.057, 3.175, 7.704], [10.387, 9.056, 6.123], [0.792, 9.799, 10.153], [5.102, 0.3, 6.108], [6.655, 5.844, 11.623], [5.566, 8.991, 8.458], [1.357, 4.895, 10.192], [0.961, 10.245, 11.739], [8.297, 3.666, 11.253], [7.103, 7.134, 5.625], [5.391, 6.428, 12.4], [1.957, 2.213, 5.29], [9.532, 6.281, 11.613], [1.336, 4.87, 5.806], [5.723, 9.492, 9.986], [7.988, 6.766, 11.813], [3.274, 3.291, 11.326], [10.124, 6.837, 10.214], [3.001, 1.529, 9.504], [4.648, 1.012, 11.413], [4.75, 2.919, 18.382], [9.957, 9.429, 18.025], [8.369, 6.911, 20.101], [1.346, 7.239, 22.216], [4.895, 6.948, 20.05], [8.346, 4.408, 19.624], [8.346, 5.873, 23.691], [10.096, 4.574, 23.32], [4.848, 1.99, 22.219], [4.848, 5.87, 23.688], [10.166, 5.471, 19.666], [8.442, 1.75, 19.993], [1.378, 3.031, 18.181], [8.324, 8.225, 18.553], [6.594, 9.822, 23.318], [6.599, 4.577, 23.318], [6.6, 6.794, 18.132], [6.562, 0.29, 19.602], [6.594, 8.35, 21.926], [1.37, 4.402, 19.829], [1.345, 1.988, 22.22], [10.244, 4.275, 17.855], [1.345, 8.679, 23.741], [8.344, 0.621, 23.695], [4.988, 8.038, 18.205], [10.052, 0.39, 19.566], [10.094, 9.824, 23.318], [3.097, 3.1, 21.934], [10.096, 3.1, 21.932], [8.343, 8.68, 23.738], [4.849, 3.43, 23.745], [4.58, 9.693, 19.352], [1.494, 9.692, 19.492], [6.688, 9.347, 18.115], [4.829, 2.902, 16.24], [4.842, 0.621, 23.69], [10.096, 8.35, 21.928], [3.096, 8.351, 21.928], [3.103, 7.104, 18.185], [8.345, 7.238, 22.213], [3.094, 5.616, 19.622], [1.298, 0.593, 15.056], [4.845, 7.238, 22.214], [3.097, 4.574, 23.321], [1.289, 1.722, 20.004], [1.347, 5.869, 23.689], [1.781, 2.995, 16.204], [6.57, 5.465, 19.638], [3.565, 7.568, 13.88], [6.362, 4.125, 17.922], [1.269, 8.183, 18.195], [1.313, 6.946, 20.064], [8.347, 3.431, 23.745], [10.169, 6.823, 18.112], [10.093, 5.821, 21.733], [6.57, 1.697, 18.266], [8.346, 1.987, 22.22], [4.784, 1.67, 20.105], [1.345, 3.428, 23.748], [3.088, 0.572, 21.734], [7.814, 2.49, 16.111], [3.096, 5.823, 21.734], [10.092, 0.572, 21.735], [3.047, 0.455, 19.669], [4.846, 8.678, 23.742], [6.593, 0.572, 21.734], [8.369, 2.946, 18.118], [8.349, 9.741, 19.967], [1.343, 0.62, 23.693], [6.598, 5.822, 21.731], [6.599, 3.101, 21.931], [3.094, 9.825, 23.319], [2.948, 1.759, 15.428], [9.433, 0.212, 15.779], [2.984, 4.968, 15.15], [6.048, 5.376, 15.173], [6.731, 8.392, 14.455], [4.835, 4.395, 19.886], [3.12, 4.256, 18.053], [1.826, 9.451, 14.71], [4.863, 8.863, 14.447], [6.477, 3.79, 16.032], [3.093, 1.579, 18.013], [9.508, 5.926, 16.477], [7.179, 0.103, 11.814], [0.591, 6.138, 15.342], [6.901, 7.049, 15.591], [10.048, 1.668, 17.935], [10.464, 8.663, 14.706], [8.754, 6.429, 14.644], [5.114, 7.857, 16.177], [8.419, 7.636, 16.601], [3.765, 10.234, 14.973], [8.158, 4.864, 16.625]]}, "structure_after_r2SCAN": {"cell_angstrom": [10.5, 10.5, 29.0], "elements": "O O O O O O O O O O Si O O Si O Si O Si Si Si O O Si O Si Si O O O O O O O O O Si Si Si Si O O O O Si Si Si Si O O O O O O Si O Si Si Si O Si Si O O O Si O O O O O O O Hf O O Hf O O O Hf Hf O Hf O Hf Hf Hf Hf O Hf O O Hf O O O Hf Hf Hf O O O O O O O O O O O O Hf Hf O Hf Hf O O O Hf O O Hf O O O O O Hf O O O O O O Hf O O Hf O O O O Hf Ti Sr Sr O O O O Ti Ti Ti O Ti O O Ti O O O O O O O", "tags": "0000001010011001100101110011100000010111111100110101001010111010101111111112112222111122112121221122222111122212112212111111212121221221221122221111111111111111111111", "positions_angstrom": [[5.554, 1.892, 6.228], [6.562, 4.452, 5.72], [10.26, 9.547, 7.666], [0.335, 1.472, 8.784], [4.855, 10.169, 7.593], [3.696, 0.195, 5.252], [9.544, 4.638, 11.566], [0.95, 10.071, 5.339], [1.874, 8.68, 16.45], [6.982, 8.707, 7.694], [5.445, 3.518, 6.522], [3.156, 2.578, 14.034], [1.635, 9.225, 12.79], [2.313, 3.588, 6.156], [0.058, 5.784, 7.931], [3.56, 7.029, 9.523], [2.895, 5.583, 12.315], [0.138, 5.9, 6.317], [1.889, 1.726, 8.388], [3.86, 6.925, 12.368], [4.656, 7.613, 8.498], [2.044, 7.139, 8.945], [10.174, 7.034, 14.294], [7.947, 3.716, 9.644], [2.177, 0.62, 5.712], [10.296, 10.442, 8.994], [7.039, 4.286, 12.059], [1.887, 1.054, 11.784], [8.68, 2.159, 11.605], [8.821, 9.131, 5.635], [3.919, 3.954, 6.065], [5.776, 3.847, 8.112], [0.394, 7.495, 5.967], [2.238, 0.575, 7.321], [6.264, 9.827, 5.452], [5.638, 10.211, 11.442], [7.304, 8.705, 6.08], [3.209, 1.666, 11.089], [0.788, 6.162, 9.3], [0.024, 6.777, 12.748], [8.852, 0.146, 9.741], [6.37, 5.755, 10.032], [3.593, 7.748, 10.994], [2.795, 4.722, 10.902], [7.601, 5.665, 6.162], [6.919, 4.729, 8.916], [8.631, 0.571, 11.302], [5.101, 9.307, 12.656], [7.612, 5.646, 7.785], [3.804, 5.446, 9.848], [9.173, 5.46, 5.716], [9.88, 0.005, 12.192], [2.057, 3.175, 7.704], [10.387, 9.056, 6.123], [0.787, 9.782, 10.145], [5.102, 0.3, 6.108], [6.67, 5.826, 11.623], [5.566, 8.991, 8.458], [1.354, 4.889, 10.173], [0.949, 10.212, 11.732], [8.31, 3.651, 11.23], [7.103, 7.134, 5.625], [5.402, 6.401, 12.404], [1.957, 2.213, 5.29], [9.542, 6.264, 11.585], [1.336, 4.87, 5.806], [5.717, 9.487, 9.988], [8.001, 6.75, 11.8], [3.244, 3.263, 11.317], [10.143, 6.856, 10.208], [2.991, 1.504, 9.505], [4.651, 1.011, 11.408], [4.644, 2.793, 18.336], [9.847, 9.297, 17.975], [8.256, 6.77, 20.054], [1.235, 7.078, 22.165], [4.788, 6.81, 20.002], [8.229, 4.273, 19.565], [8.234, 5.712, 23.641], [9.985, 4.413, 23.27], [4.737, 1.829, 22.168], [4.737, 5.71, 23.637], [10.055, 5.333, 19.614], [8.336, 1.604, 19.935], [1.273, 2.897, 18.138], [8.212, 8.096, 18.51], [6.483, 9.662, 23.267], [6.488, 4.416, 23.268], [6.485, 6.67, 18.081], [6.453, 0.16, 19.55], [6.483, 8.189, 21.875], [1.257, 4.256, 19.782], [1.234, 1.827, 22.169], [10.134, 4.141, 17.807], [1.234, 8.518, 23.69], [8.233, 0.46, 23.645], [4.871, 7.914, 18.158], [9.949, 0.245, 19.511], [9.983, 9.664, 23.268], [2.986, 2.939, 21.884], [9.985, 2.939, 21.882], [8.232, 8.519, 23.687], [4.738, 3.269, 23.694], [4.464, 9.562, 19.295], [1.386, 9.551, 19.439], [6.577, 9.222, 18.082], [4.725, 2.785, 16.199], [4.731, 0.46, 23.64], [9.985, 8.189, 21.878], [2.985, 8.19, 21.878], [2.992, 6.971, 18.143], [8.234, 7.077, 22.163], [2.983, 5.478, 19.571], [1.223, 0.509, 15.032], [4.734, 7.078, 22.163], [2.986, 4.413, 23.27], [1.181, 1.578, 19.957], [1.236, 5.708, 23.638], [1.692, 2.895, 16.164], [6.458, 5.338, 19.586], [3.547, 7.529, 13.849], [6.254, 4.008, 17.867], [1.155, 8.049, 18.142], [1.196, 6.798, 20.011], [8.236, 3.27, 23.695], [10.05, 6.693, 18.068], [9.982, 5.66, 21.682], [6.459, 1.572, 18.227], [8.235, 1.827, 22.17], [4.669, 1.532, 20.055], [1.234, 3.267, 23.698], [2.977, 0.411, 21.684], [7.718, 2.381, 16.086], [2.985, 5.662, 21.684], [9.98, 0.411, 21.685], [2.936, 0.318, 19.621], [4.734, 8.518, 23.691], [6.482, 0.412, 21.684], [8.27, 2.813, 18.079], [8.248, 9.602, 19.922], [1.232, 0.459, 23.642], [6.486, 5.662, 21.68], [6.488, 2.94, 21.881], [2.983, 9.665, 23.268], [2.87, 1.669, 15.39], [9.355, 0.129, 15.719], [2.875, 4.855, 15.08], [5.947, 5.28, 15.14], [6.684, 8.324, 14.447], [4.732, 4.257, 19.841], [3.013, 4.129, 18.016], [1.769, 9.374, 14.699], [4.82, 8.822, 14.427], [6.376, 3.684, 15.989], [2.985, 1.456, 17.969], [9.412, 5.805, 16.422], [7.176, 0.107, 11.805], [0.542, 6.061, 15.337], [6.81, 6.949, 15.559], [9.948, 1.534, 17.881], [10.406, 8.578, 14.696], [8.718, 6.327, 14.601], [5.04, 7.787, 16.134], [8.319, 7.52, 16.552], [3.69, 10.171, 14.975], [8.046, 4.769, 16.565]]}, "run_times": ["melt and quench of 2 cells with the learned potential PET-MAD, 64 runs (166 atoms): 2,059 to 6,243 s each on 4 vCPUs (AMD EPYC, Intel Xeon).", "r²SCAN relaxation, 128 runs (166 atoms): 95 to 902 s each on 16 vCPUs (AMD EPYC, Intel Xeon).", "HSE06 single point, 4 runs (166 atoms): 474 to 616 s each on 16 vCPUs (AMD EPYC)."]}